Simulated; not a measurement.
{"formula": "CsBiCuBr6", "space_group": "P1", "property": "relaxed structure and formation energy", "method": {"name": "r²SCAN+rVV10", "program": "dft"}, "notes": ["The values with spin–orbit coupling rest on a further run, with no atom moved and the spins started along c. All the others leave it out. In our tests on four compounds of Pb, formation energies lay 0.12 eV per atom below measured enthalpies on average without the coupling, and 0.03 below with it.", "The hull is built from a list of measured and predicted phases of these elements, in the same method. Most of those were relaxed by a learned potential and then loosely by DFT, which in a few left the potential's cell as it was.", "In our tests the cohesive energies of 22 transition metals missed by 0.4 eV per atom on average, and a compound carries its elements' errors in proportion.", "Without spin–orbit coupling, which lowers free atoms of Tl, Pb, Bi and Po, the cohesive energy is too high.", "A label such as Br1 counts that element's sites, in the structure's order.", "The formation energy is relative to bcc Cs, rhombohedral Bi, fcc Cu and solid Br₂.", "Our list of phases has no other structure of this formula, so none was compared.", "r²SCAN binds monovalent Cu in halides too weakly against divalent Cu and the metal, by 0.3 to 0.5 eV for each Cu atom in our tests against measurement. So it makes the real CuCl, CuBr and CuI unstable, and halides with less Cu too stable.", "Without a U, the gap in r²SCAN+rVV10 of a compound with moments on an open d shell can be several times too narrow.", "r²SCAN+rVV10 can choose the wrong magnetic order, or give one to a crystal that really has none."], "caution": "Some of these results are doubtful; see the notes after them.", "structure": {"cell": {"a": 6.738, "b": 6.687, "c": 7.003, "alpha": 94.7, "beta": 102.35, "gamma": 101.23}, "sites": [["Cs", "1a", 0, 0, 0], ["Bi", "1a", 0.471, 0.5602, 0.5498], ["Cu", "1a", 0.8779, 0.2822, 0.4297], ["Br", "1a", 0.0754, 0.5663, 0.2961], ["Br", "1a", 0.2084, 0.1814, 0.5794], ["Br", "1a", 0.4267, 0.7668, 0.8832], ["Br", "1a", 0.5635, 0.3226, 0.2055], ["Br", "1a", 0.7109, 0.9182, 0.4358], ["Br", "1a", 0.8295, 0.4478, 0.7612]], "relaxed_in": "r²SCAN+rVV10", "before_relaxation": {"source": "a calculated one from the Alexandria database", "space_group": "P1", "cell": {"a": 7.037, "b": 7.152, "c": 8.006, "alpha": 93.87, "beta": 96.7, "gamma": 111.85}, "sites": [["Cs", "1a", 0, 0, 0], ["Bi", "1a", 0.3803, 0.6447, 0.5062], ["Cu", "1a", 0.7356, 0.3008, 0.4888], ["Br", "1a", 0.0463, 0.6016, 0.2617], ["Br", "1a", 0.0672, 0.3228, 0.6463], ["Br", "1a", 0.4253, 0.9375, 0.77], ["Br", "1a", 0.4718, 0.3412, 0.2855], ["Br", "1a", 0.6724, 0.9642, 0.3433], ["Br", "1a", 0.6992, 0.5332, 0.7083]]}}, "values": {"formation_energy_eV_per_atom": -0.948, "energy_above_hull_meV_per_atom": 53, "cohesive_energy_eV_per_atom": 2.76, "band_gap_eV": 0.64, "gap_is_direct": false, "least_direct_gap_eV": 0.77, "density_g_per_cm3": 4.9, "volume_Å3_per_atom": 33.31, "magnetic_order": "ferromagnetic", "kind_of_order_is_decided_in_this_method": false, "net_moment_μB_per_formula_unit": 1.0, "formation_energy_with_spin_orbit_eV_per_atom": -0.907, "band_gap_with_spin_orbit_eV": 0.58, "dimensions_of_bonding": 3, "is_polar": true, "nearest_neighbours_Å": {"Cu–Br": 2.43, "Bi–Br": 2.72, "Cs–Br": 3.72}, "neighbours": {"Cs": "11 Br at 3.72 to 4.05 Å and 1 Cu at 3.75 Å [1 more Br at 4.38 Å]", "Bi": "6 Br at 2.72 to 3.02 Å [BiBr₆ octahedron, uneven bonds, angles 76 to 99°]", "Cu": "5 Br at 2.43 to 2.60 Å [CuBr₅ square pyramid]", "Br1, Br2, Br5 and Br6": "1 Cu at 2.47 to 2.60 Å, 1 Bi at 2.82 to 2.89 Å (Cu–Br–Bi 89 to 161°) and 2 Cs at 3.72 to 4.05 Å", "Br3": "1 Bi at 2.72 Å and 2 Cs at 3.73 and 3.76 Å", "Br4": "1 Cu at 2.43 Å, 1 Bi at 3.02 Å (Cu–Br–Bi 88°) and 1 Cs at 3.89 Å"}, "shortest_distances_of_other_pairs_Å": {"Bi–Cu": 3.79}, "lowest_mixture_of_other_formulas": [{"formula": "Cs3Bi2Br9", "space_group": "P6_3/mmc", "share_of_atoms": 0.518, "formation_energy_eV_per_atom": -1.427, "structure_is_by_analogy": true}, {"formula": "CuBr2", "space_group": "C2/m", "share_of_atoms": 0.333, "formation_energy_eV_per_atom": -0.422, "structure_is_from": "the Materials Project"}, {"formula": "BiBr3", "space_group": "R-3", "share_of_atoms": 0.148, "formation_energy_eV_per_atom": -0.814, "structure_is_by_analogy": true}], "energy_above_that_mixture_meV_per_atom": 53}, "notes_on_the_results": {"notes": ["DFT reaches this structure both by itself and after a learned potential has taken the relaxation's first steps. No distortion of lower symmetry was looked for, except any that an order of spins or orbitals brings, so the crystal may be unstable against one.", "Another state ties with parallel spins, which are shown by convention.", "The crystal's relaxation moved far from the starting structure.", "Through its 6 Br, Bi shares edges with 2 Cu, and a corner with 1 Cu. Through its 5 Br, Cu shares edges with 2 Bi, and a corner with 1 Bi. That count leaves out Cs.", "The Cs₃Bi₂Br₉ in the mixture lies 4 meV per atom below a measured form, which is in space group P-3m1 (COD 2106376).", "The magnetic order is undecided, since the lowest states are too close to rank with confidence.", "The gap depends on the order: in r²SCAN+rVV10 and on the same k-points, another state, with opposed spins and no net moment, has a gap that is 0.07 eV wider.", "The band gap runs from the top of the valence bands at a point near k = (0.15, 0.17, 0.14) in the majority spin to the bottom of the conduction bands at the zone-boundary point k = (0.5, −0.5, 0) in the other. The least direct gap within one spin lies at a point near k = (−0.24, 0.52, 0.02). Here k is in the reciprocal axes of the conventional cell.", "Spin–orbit coupling changes the gap by at most a third, and on average narrows the direct gaps by under a third of the least one, so the bands are taken not to be inverted by it."], "on_the_method": {"known_error": "On compounds with a large volume per atom in our tests, it missed measured formation enthalpies by 0.06 eV per atom and volumes by 1.7% on average. Its competing phases and elements may have used any of our builds. Put on one zero, their energies agreed within 0.13 meV per atom in nine of ten, but about one magnetic run in fifty ended in another state."}}, "run_times": {"relaxation_and_ground_state": ["The learned potential PET-MAD, first guess at the structure, which DFT may not use (9 atoms): 13 s on 4 vCPUs (Intel Xeon).", "r²SCAN+rVV10 single point, 25 runs (spin-polarised): from 6 s (9 atoms, 36 k-points) to 56 s (9 atoms, 144 k-points) on 16 vCPUs, summing to 7.8 min.", "r²SCAN+rVV10 single point (9 atoms, 48 k-points, light settings): 24 s on 4 vCPUs (Intel Xeon).", "r²SCAN+rVV10 relaxation, 3 runs (9 atoms, spin-polarised): from 17 s (36 k-points, 2 steps) to 50 s (72 k-points, 7 steps) on 16 vCPUs (Intel Xeon), summing to 1.8 min.", "r²SCAN+rVV10 single point with band energies, 4 runs (9 atoms, spin-polarised): from 18 s (144 k-points, bands at 37 k-points) to 78 s (144 k-points, bands at 198 k-points) on 16 vCPUs, summing to 2.9 min.", "r²SCAN+rVV10+SOC single point with band energies, 2 runs (9 atoms, 48 k-points): 50 s (bands at 20 k-points) and 57 s (with a search for the band edges over many further k-points) on 16 vCPUs (Intel Xeon).", "Together these used 3.8 vCPU-hours."]}}